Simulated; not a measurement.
{"formula": "BaCu2Zn3", "space_group": "P6/mmm", "property": "relaxed structure and formation energy", "method": {"name": "r²SCAN", "program": "dft", "known_error": "On alloys and other crystals with few anions or none in our tests, it missed measured formation enthalpies by 0.05 eV per atom and volumes by 1.5% on average. Its competing phases and elements may have used any of our builds. Put on one zero, their energies agreed within 0.13 meV per atom in nine of ten, but about one magnetic run in fifty ended in another state."}, "notes": ["A learned potential took the relaxation's first steps, and DFT finished it. No distortion of lower symmetry was looked for, except any that an order of spins or orbitals brings, so the crystal may be unstable against one.", "The hull is built from a list of measured and predicted phases of these elements, in the same method. Most of those were relaxed by a learned potential and then loosely by DFT, which in a few left the potential's cell as it was.", "In our tests the cohesive energies of 22 transition metals missed by 0.4 eV per atom on average, and a compound carries its elements' errors in proportion.", "The states at the Fermi level are averaged over about 0.1 eV.", "The formation energy is relative to bcc Ba, fcc Cu and hcp Zn."], "values": {"formation_energy_eV_per_atom": -0.103, "energy_above_hull_meV_per_atom": 86, "cohesive_energy_eV_per_atom": 2.48, "band_gap_eV": 0.0, "states_at_fermi_level_per_eV_per_atom": 0.5, "unenhanced_sommerfeld_coefficient_mJ_per_K2_per_mol_of_atoms": 1.18, "density_g_per_cm3": 6.89, "volume_Å3_per_atom": 18.49, "magnetic_order": "none", "dimensions_of_bonding": 3, "is_polar": false, "nearest_neighbours_Å": {"Cu–Zn": 2.6, "Ba–Cu": 3.24}, "neighbours": {"Ba": "6 Cu at 3.24 Å, 12 Zn at 3.47 Å and 2 Ba at 4.06 Å", "Cu": "6 Zn at 2.60 Å, 3 Ba at 3.24 Å and 3 Cu at 3.24 Å", "Zn": "4 Cu at 2.60 Å, 4 Zn at 2.81 Å and 4 Ba at 3.47 Å [icosahedron]"}, "lowest_mixture_of_other_formulas": [{"formula": "BaCu3Zn2", "space_group": "Cmcm", "share_of_atoms": 0.667, "formation_energy_eV_per_atom": -0.133, "structure_is_from": "Alexandria"}, {"formula": "BaZn5", "space_group": "Cmcm", "share_of_atoms": 0.333, "formation_energy_eV_per_atom": -0.26, "structure_is_from": "the Materials Project"}], "energy_above_that_mixture_meV_per_atom": 72}, "structure": {"cell": {"a": 5.619, "c": 4.057}, "sites": [["Ba", "1a", 0, 0, 0], ["Cu", "2c", "1/3", "2/3", 0], ["Zn", "3g", 0.5, 0, 0.5]], "relaxed_in": "r²SCAN", "before_relaxation": {"source": "a calculated one from the Alexandria database", "space_group": "P6/mmm", "cell": {"a": 5.634, "c": 4.197}, "sites": [["Ba", "1a", 0, 0, 0], ["Cu", "2c", "1/3", "2/3", 0], ["Zn", "3g", 0.5, 0, 0.5]]}}, "notes_on_the_results": {"notes": ["The crystal lies 86 meV per atom above another structure of this formula, one from Alexandria in space group Cmcm. That structure has a formation energy of −0.190 eV per atom and 18.5 Å³ per atom, and is listed with 12 atoms in its primitive cell. On its own mesh of k-points, that structure's gap is zero in r²SCAN.", "No lower state came from starting with parallel spins."]}, "run_times": {"relaxation_and_ground_state": ["The learned potential PET-MAD, first guess at the structure, which DFT may not use (6 atoms): 19 s on 4 vCPUs (AMD EPYC).", "r²SCAN single point, 5 runs (6 atoms): from 7 s (324 k-points, light settings) to 17 s (1,053 k-points) on 4 vCPUs (Intel Xeon), summing to 62 s.", "r²SCAN relaxation (6 atoms, 490 k-points, 5 steps): 18 s on 4 vCPUs (Intel Xeon).", "r²SCAN relaxation (6 atoms, 1,053 k-points, 5 steps): 13 s on 16 vCPUs (Intel Xeon).", "r²SCAN single point with band energies (6 atoms, 490 k-points, bands at 171 k-points): 16 s on 4 vCPUs (Intel Xeon).", "Together these used 11 vCPU-minutes."]}}